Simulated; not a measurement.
{"formula": "Si(CN2)2", "space_group": "Pn-3m", "property": "dielectric response", "method": {"name": "r²SCAN perturbation theory, at 0 K", "program": "dft", "known_error": "In our tests against measurements, in r²SCAN, electronic permittivities of main-group and closed-shell compounds were typically 4% too high (65 crystals)."}, "notes": ["The indices and the reflectance, at normal incidence, hold well below the gap and above the vibrations, and the polarisability is by Clausius and Mossotti's relation.", "Tensors have x along a and y in the plane of a and b, and a Born tensor is that of the atom at its site's listed position, with a row for each direction of the field.", "The listed frequencies are harmonic, at Γ and transverse, with each degenerate set given once, and a negative one is imaginary. Stability away from Γ wasn't calculated.", "The remaining notes are on the crystal's structure and ground state.", "The gap in r²SCAN is typically 20 to 30% too narrow, by our tests."], "values": {"static_permittivity": null, "electronic_permittivity": 2.47, "ionic_permittivity": null, "refractive_index": 1.57, "principal_refractive_indices": [1.573, 1.573, 1.573], "birefringence": 0.0, "reflectance_below_the_gap": 0.05, "electronic_polarisability_Å3_per_formula_unit": 11.5, "static_permittivity_tensor": null, "electronic_permittivity_tensor": [[2.47, 0, 0], [0, 2.47, 0], [0, 0, 2.47]], "born_charges_e": [{"site": "Si", "mean": 5.23}, {"site": "C", "mean": 2.11, "tensor": [[2.11, 1.97, 1.97], [1.97, 2.11, 1.97], [1.97, 1.97, 2.11]]}, {"site": "N", "mean": -2.36, "tensor": [[-2.36, -1.56, -1.56], [-1.56, -2.36, -1.56], [-1.56, -1.56, -2.36]]}], "infrared_active_frequencies_cm-1": [313, 546, 784, 2275], "permittivity_that_each_adds": null, "other_optical_frequencies_cm-1": [-64, -37, 229, 231, 250, 546, 556, 602, 703, 1645, 1649, 2459], "highest_polar_longitudinal_frequency_cm-1": 2406}, "structure": {"origin_choice": 2, "cell": {"a": 6.641}, "sites": [["Si", "2a", 0.25, 0.25, 0.25], ["C", "4b", 0, 0, 0], ["N", "8e", 0.1043, 0.1043, 0.1043]], "relaxed_in": "r²SCAN", "starting_structure": "a calculated one from the Materials Project"}, "ground_state": {"method": "r²SCAN", "program": "dft", "energy_above_hull_meV_per_atom": 222, "magnetic_order": "none"}, "notes_on_the_results": {"notes": ["The static permittivity is too unsure to count as a result. A vibration at Γ is imaginary, at 64i cm⁻¹, so in r²SCAN the crystal would distort, unless zero-point motion or heat holds it. The ions' response holds only at a minimum. Moving the atoms along the vibration at 64i cm⁻¹ would lower the space group to P4_2/n, R-3 or C2/m, or further, depending on how its components are combined. As calculated, the static permittivity would be 4.45.", "The lowest optical vibration's kinetic energy is 100% N, and the highest one's 65% C and 35% N.", "The structure's symmetry forbids piezoelectricity."]}, "run_times": {"this_property": ["r²SCAN DFPT Γ-point phonons, permittivity and Born charges with their ground state (14 atoms, 32 k-points, 32-point k-mesh for the field's response in a reduced basis): 36 s on 16 vCPUs (AMD EPYC)."]}}